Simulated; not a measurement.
{"formula": "AgFeP2O7", "space_group": "P2_1/c", "property": "magnetic ground state among collinear orders", "method": {"name": "r²SCAN+U (U = 2.5 eV on Fe)", "program": "dft", "known_error": "On oxides and halides with a U in our tests, it told rightly whether a magnet has a net moment or is an antiferromagnet in 158 of 184, missed measured ordered moments by 0.3 μB on average, and gave an order to 10 of 11 that really have none. Its competing phases and elements may have used one too. Put on one zero, their energies agreed within 0.13 meV per atom in nine of ten, but about one magnetic run in fifty ended in another state."}, "notes": ["The moments are spins alone, and a site's is that within a sphere whose radius is about 0.4 of its atom's shortest bond.", "A label such as O1 counts that element's sites, in the structure's order.", "In our tests on oxides, the gap in r²SCAN with a U missed measured ones by 0.5 eV on average, and was about as often too wide as too narrow."], "caution": "Some of these results are doubtful; see the notes after them.", "values": {"magnetic_order": "antiferromagnetic", "kind_of_order_is_decided_in_this_method": true, "net_moment_μB_per_formula_unit": 0.0, "site_moments_μB": {"Fe": [4.04, -4.04], "O1": [0.06, -0.06], "O2": [0.05, -0.05], "O3": [0.06, -0.06], "O4": [0.07, -0.07], "O5": [0.07, -0.07], "O7": [0.06, -0.06]}, "list_of_orders": [{"order": "the ground state's order (spins opposed in none of the Fe–Fe pairs at 4.76 Å, none at 4.93 Å and all at 5.36 Å)", "energy_meV_per_magnetic_atom": -15.0}, {"order": "spins opposed in all of the Fe–Fe pairs at 4.76 Å, none at 4.93 Å and none at 5.36 Å", "energy_meV_per_magnetic_atom": -14.7}, {"order": "spins opposed in all of the Fe–Fe pairs at 4.76 Å, all at 4.93 Å and none at 5.36 Å", "energy_meV_per_magnetic_atom": -13.4}, {"order": "spins opposed in none of the Fe–Fe pairs at 4.76 Å, all at 4.93 Å and all at 5.36 Å", "energy_meV_per_magnetic_atom": -13.4}, {"order": "parallel spins", "energy_meV_per_magnetic_atom": 0}]}, "structure": {"cell": {"a": 7.362, "b": 8.016, "c": 9.606, "beta": 111.85}, "sites": [["Ag", "4e", 0.2009, 0.0259, 0.1841], ["Fe", "4e", 0.2405, 0.008, 0.7478], ["P", "4e", 0.1754, 0.7079, 0.9521], ["P", "4e", 0.4235, 0.2465, 0.0428], ["O", "4e", 0.0366, 0.5843, 0.8456], ["O", "4e", 0.141, 0.6114, 0.3962], ["O", "4e", 0.1879, 0.6973, 0.113], ["O", "4e", 0.311, 0.2094, 0.8785], ["O", "4e", 0.3133, 0.1336, 0.6028], ["O", "4e", 0.3821, 0.6536, 0.9446], ["O", "4e", 0.4887, 0.0892, 0.1393]], "relaxed_in": "r²SCAN+U (U = 2.5 eV on Fe)", "starting_structure": "a measured one from the Crystallography Open Database"}, "ground_state": {"method": "r²SCAN+U", "program": "dft", "energy_above_hull_meV_per_atom": 0}, "notes_on_the_results": {"notes": ["By their coarse meshes of k-points, the list's energies can be several meV off.", "Spins are parallel out to 4.93 Å, and opposed in all of the Fe–Fe pairs at 5.36 Å and in all at 5.53 Å. The spins form alternating (010) layers, 4.0 Å apart.", "This is the lowest state found from 14 collinear starts. The list's distances and energies, per Fe, are from rougher runs with fewer k-points, on the structure relaxed from parallel spins. With the full k-points, and relaxed only where that promised a gain, this state lies 15.0 meV per Fe below parallel spins. Relaxing this order promised next to no gain, so its structure is the one to which the parallel start relaxed. The list leaves out further states, from −9.0 up."]}}